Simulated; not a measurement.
{"formula": "HfZrNb2Ge2", "space_group": "I4mm", "property": "electric field gradients and quadrupole couplings", "method": {"name": "r²SCAN", "program": "dft", "known_error": "In our tests on 74 crystals, 83 quadrupole couplings of various elements lay typically 10% from the measured ones, and within 25% four times in five, though small ones can be far off."}, "notes": ["The gradients are for atoms at rest. Vzz is the tensor's principal value of largest size. A coupling is the size of eQVzz/h, for the isotope's tabulated quadrupole moment Q (Stone, IAEA, INDC(NDS)-0833, 2021). A site's number counts its element's sites in the structure's order.", "Spin–orbit coupling is left out, which can move the gradients at and beside Hf. In our tests it moved some heavy elements' by next to nothing, and Bi's in Bi₂Se₃ by over half."], "caution": "Some of these results are doubtful; see the notes after them.", "values": {"sites": {"Hf": {"Vzz_1e21_V_per_m2": -15.6, "asymmetry": 0.0, "isotope": "177Hf", "quadrupole_coupling_size_MHz": 1274, "highest_NQR_line_MHz": 273}, "Zr": {"Vzz_1e21_V_per_m2": -5.72, "asymmetry": 0.0, "isotope": "91Zr", "quadrupole_coupling_size_MHz": 24.3, "highest_NQR_line_MHz": 7.3}, "Nb": {"Vzz_1e21_V_per_m2": 2.19, "asymmetry": 0.01, "Vzz_axis": "at right angles to c", "isotope": "93Nb", "quadrupole_coupling_size_MHz": 17.0, "highest_NQR_line_MHz": 2.83}, "Ge1": {"Vzz_1e21_V_per_m2": -2.18, "asymmetry": 0.0, "isotope": "73Ge", "quadrupole_coupling_size_MHz": 10.3, "highest_NQR_line_MHz": 1.72}, "Ge2": {"Vzz_1e21_V_per_m2": -1.16, "asymmetry": 0.0, "isotope": "73Ge", "quadrupole_coupling_size_MHz": 5.48, "highest_NQR_line_MHz": 0.914}}}, "structure": {"cell": {"a": 3.856, "c": 14.871}, "sites": [["Hf", "2a", 0, 0, 0], ["Zr", "2a", 0, 0, 0.3538], ["Nb", "4b", 0, 0.5, 0.1762], ["Ge", "2a", 0, 0, 0.541], ["Ge", "2a", 0, 0, 0.8123]], "relaxed_in": "r²SCAN", "starting_structure": "a calculated one from the Open Quantum Materials Database"}, "ground_state": {"method": "r²SCAN", "program": "dft", "energy_above_hull_meV_per_atom": 5, "magnetic_order": "none"}, "notes_on_the_results": {"notes": ["At Nb, a coarser mesh of k-points changes the gradient by 5%.", "Among the atoms of Nb, Vzz lies along 2 different directions.", "By Löwdin's projections, Nb's d orbitals hold 4.37 electrons, and dxy + dx²−y² − (dxz + dyz)/2 − dz² is −0.01, with z along the axis of Vzz. These counts move charge from anions to cations, so they compare only between sites with like neighbours, and to about 0.03 electron. A positive imbalance makes Vzz more positive, but uneven p orbitals, which aren't counted, often outweigh it.", "At Hf, Zr, Ge1 and Ge2, a coarser mesh of k-points may change the gradient by up to a quarter, or by 0.04 × 10²¹ V/m² where it is small."]}, "run_times": {"this_property": ["r²SCAN single point with electric field gradients (6 atoms, 3,888 k-points): 22 s on 16 vCPUs (AMD EPYC).", "r²SCAN single point with electric field gradients (6 atoms, 1,728 k-points): 37 s on 4 vCPUs (AMD EPYC).", "r²SCAN single point (6 atoms, 800 k-points): 25 s on 4 vCPUs (AMD EPYC).", "Together these used 10 vCPU-minutes."]}}